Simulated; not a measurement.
{"property": "XPS core-level shifts at a defect", "host": "fluorite CaF₂", "formula": "CaF2", "space_group": "Fm-3m", "defect": "O on a site of F next to an interstitial H", "symbol": "O_F–H_i(0)", "charge": 0, "series": ["Core-level shifts of O in fluorite CaF₂", "Core-level shifts of the host's atoms around a guest on a site of F next to an interstitial H in fluorite CaF₂"], "method": "Every value is calculated by DFT, and not measured, in the plane-wave PAW program VASP 6.6.1. The cell has 120 sites, on a lattice from r²SCAN in our DFT code, with one mean-value k-point, a cutoff of 410 eV and the PAW files Ca_sv, F, H and O. The start is the lowest state of this charge in an earlier search of many sites, shapes and spins, in r²SCAN and HSE06. Its relaxation is in the meta-GGA r²SCAN, as a closed shell. That state's bonds, charges and core levels are used to choose at most three atoms, within 5.5 Å of the defect. On that structure, r²SCAN, the screened hybrid HSE06 and the GGA PBEsol give each one's binding energy as the difference of two total energies (ΔSCF), without and with a whole core hole. Its electron leaves the cell, the valence electrons relax, and the atoms and the other core electrons are held. The hole has no spin, and there is no spin–orbit coupling. Such an energy holds a constant of the PAW file, so only its shift is given, from a reference in the same supercell. Our own code aligns each cell with the perfect one by its far atoms' core levels, and takes out the potential of a charged defect's images, as Kumagai and Oba's point charges (Phys. Rev. B 89, 195205) in the crystal's calculated static permittivity. Bader charges are from critic2, with the smooth valence density summed in the whole density's basins, so they can differ from all-electron ones. The warm-ups start from neutral atoms' density, which in a charged cell draws a harmless warning from VASP's mixer (BRMIX).", "definitions": "A positive shift is to a higher binding energy. It's that between two peaks of one sample, with one Fermi level, in the limit of few defects. A defect that moves the Fermi level also moves all the peaks together, which isn't counted. A charged defect's own potential is counted, with no screening by free carriers or by a nearby defect of the other sign. The initial-state part is from the Kohn–Sham core level in the ground state, and the screening part is the rest, which is negative where the electrons screen the hole better than at the reference. The final state is the one that an SCF with a closed shell reached, and there are no satellites, widths or intensities. Few atoms lie beside a dilute defect, so a shift doesn't show that its peak could be seen. A small v is a vacancy.", "lab_check": "This method missed its lab check, whose mark was a mean miss of 25%. On 36 shifts of a host's atom with one or two known bonds changed, r²SCAN's mean miss was 0.63 eV, or 56% of the measured shifts' mean size (59% in HSE06 and 52% in PBEsol). Of the 34 that were measured at 0.3 eV or more, it gave 33 the right sign and 1 almost no shift, but it gave the smaller shift of Si–H in silicon the wrong sign. All are lines of O, C, Si, Ge or As, so no metal's line was checked, and none was measured at a lone defect in a bulk crystal. They are of the same bond at a surface, at an interface or in a film, where its strain, screening and charge differ. Our shift was too large in 13 of the 14 where our defect was charged (mostly O–H), and too small in 15 of the 22 where it was neutral. On 6 shifts between two forms of a guest, mostly in heavily doped or implanted samples, r²SCAN's mean miss was 2.55 eV (89%), with every sign right. Most of that miss is from two shifts in SiO₂ between forms of opposite charge, which it made about 2.5 times too large.", "known_error": "In our tests in r²SCAN, a cell about twice as large moved 35 shifts at 16 charged defects by a mean 0.02 eV (1.5% of their mean size) and at most 0.08, and 12 shifts at 6 neutral ones by a mean 0.04 eV (6%) and at most 0.15, at a deep defect in silicon. A cutoff of 600 eV with harder PAW files for the light elements moved 20 shifts by a mean 0.01 eV (0.7%). Like atoms' core levels in the perfect cells differ by up to 0.04 eV, and mostly by under 0.01, so a shift of under 0.1 eV means little. Searching 61 defects again, with three times the random moves, found a lower state at 7 of their 183 stable charges (4%).", "notes": ["H has no core level."], "lines": [{"line": "O 1s", "atom": "O1", "which": "the defect's own O", "neighbours_in_r²SCAN": "1 H at 0.97 Å, 4 Ca at 2.40 Å and 6 F at 2.69 to 2.82 Å", "Bader_charge_in_r²SCAN_e": -1.35, "against": "the line of O_F(-1) in the same crystal", "shift_eV": {"r²SCAN": 4.01, "HSE06": 4.1, "PBEsol": 3.71}, "agreement_between_methods": "The three methods agree on the sign. They span 0.39 eV, or 10% of their mean size.", "parts_in_r²SCAN_eV": {"initial_state": 2.97, "screening": 1.04}, "alignment_and_images_included_in_r²SCAN_eV": 0.5, "reference_sites_in_r²SCAN": [{"neighbours": "4 Ca at 2.22 Å and 6 F at 2.83 Å", "Bader_charge_e": -1.44}]}, {"line": "Ca 2p", "atom": "Ca7", "which": "the Ca whose bonds the defect changes most, or one of several such, which is on or near a site of its own, 2.3 Å from the nearest part of the defect", "neighbours_in_r²SCAN": "7 F at 2.32 to 2.43 Å, 1 H at 2.33 Å and 1 O at 2.40 Å", "Bader_charge_in_r²SCAN_e": 1.67, "against": "the line of Ca in the perfect crystal", "shift_eV": {"r²SCAN": -0.22, "HSE06": -0.21, "PBEsol": -0.22}, "agreement_between_methods": "The three methods agree on the sign. They span 0.01 eV, or 5% of their mean size.", "parts_in_r²SCAN_eV": {"initial_state": -0.08, "screening": -0.14}, "alignment_and_images_included_in_r²SCAN_eV": 0.01, "reference_sites_in_r²SCAN": [{"neighbours": "8 F at 2.35 Å", "Bader_charge_e": 1.69}]}, {"line": "F 1s", "atom": "F4", "which": "of the F at and around the defect, the one with the largest initial-state shift, which is on or near a site of its own, 2.3 Å from the nearest part of the defect", "neighbours_in_r²SCAN": "4 Ca at 2.33 to 2.43 Å and 1 O at 2.69 Å", "Bader_charge_in_r²SCAN_e": -0.85, "against": "the line of F in the perfect crystal", "shift_eV": {"r²SCAN": -0.18, "HSE06": -0.18, "PBEsol": -0.17}, "agreement_between_methods": "The three methods agree on the sign. They span 0.01 eV, or 6% of their mean size.", "parts_in_r²SCAN_eV": {"initial_state": -0.11, "screening": -0.07}, "alignment_and_images_included_in_r²SCAN_eV": 0.01, "reference_sites_in_r²SCAN": [{"neighbours": "4 Ca at 2.35 Å", "Bader_charge_e": -0.85}]}], "structure_in_r²SCAN": {"shape": "One O lies on a 4-fold site of F, with 1 H at 0.97 Å, 4 Ca at 2.40 Å and 6 F at 2.69 to 2.82 Å. One H lies between the sites, with 1 O at 0.97 Å, 3 F at 2.31 Å and 3 Ca at 2.33 Å. Those two atoms are 0.97 Å apart.", "largest_force_eV_per_Å": 0.03, "nearest_and_most_shifted_atoms": {"columns": "atom, x, y and z (Å from the defect's middle), Bader charge (e), and initial-state shift (eV; Ca 2p, F 1s and O 1s) from its own site in the perfect crystal, or for one of the defect's own atoms from its reference", "rows": ["O1 0.279 -0.279 0.279 -1.35 +2.97", "H2 -0.279 0.279 -0.279 +0.57 –", "F3 0.351 2.409 0.350 -0.85 -0.11", "F4 -2.410 -0.349 0.350 -0.85 -0.11", "F5 0.351 -0.351 -2.412 -0.85 -0.10", "Ca6 -1.029 1.030 1.799 +1.68 -0.08", "Ca7 -1.029 -1.799 -1.031 +1.67 -0.08", "Ca8 1.799 1.031 -1.031 +1.68 -0.08", "Ca9 1.668 -1.667 1.665 +1.70 +0.10", "F10 0.344 -3.096 0.340 -0.84 +0.02", "F11 0.344 -0.341 3.097 -0.84 +0.01", "F12 3.098 -0.342 0.341 -0.84 +0.01", "F13 0.365 2.359 -2.360 -0.85 -0.01", "F14 -2.360 -0.366 -2.359 -0.85 -0.01", "F15 -2.360 2.360 0.366 -0.85 -0.01", "Ca16 -1.008 3.731 -1.006 +1.69 -0.02", "F17 -2.387 -3.101 -2.389 -0.84 +0.07"]}, "references": {"O_F(-1)": "One O lies on a 4-fold site of F, with 4 Ca at 2.22 Å and 6 F at 2.83 Å."}, "primitive_cell_Å": ["2.7193 -2.7193 0.0000", "-2.7193 0.0000 -2.7193", "2.7193 2.7193 0.0000"], "supercell_matrix": [[-4, -3, -1], [-2, 2, 1], [-2, -3, -4]], "nearest_image_Å": 12.8}, "run_times": ["r²SCAN relaxation in VASP, with core levels and a triplet's single point, 2 runs (120 to 121 atoms): 683 to 764 s each on 16 vCPUs (AMD EPYC, Intel Xeon).", "r²SCAN relaxation of the perfect cell in VASP, with core levels (120 atoms): 213 s on 16 vCPUs (AMD EPYC).", "r²SCAN single point in VASP, and its Bader charges in critic2, 3 runs (120 to 121 atoms): 154 to 226 s each on 16 vCPUs (AMD EPYC, Intel Xeon).", "r²SCAN single points without a core hole and with each, in VASP, from a semilocal warm-up, 4 runs (120 to 121 atoms): 387 to 819 s each on 16 vCPUs (AMD EPYC, Intel Xeon).", "HSE06 single point without a core hole, in VASP, from a semilocal warm-up, 3 runs (120 to 121 atoms): 807 to 981 s each on 16 vCPUs (AMD EPYC, Intel Xeon).", "HSE06 single point with a core hole, in VASP, from a semilocal warm-up, 6 runs (120 to 121 atoms): 547 to 835 s each on 16 vCPUs (AMD EPYC, Intel Xeon).", "PBEsol single points without a core hole and with each, in VASP, from a semilocal warm-up, 4 runs (120 to 121 atoms): 162 to 513 s each on 16 vCPUs (AMD EPYC, Intel Xeon).", "PBEsol single point without a core hole, in VASP, from a semilocal warm-up (120 atoms): 163 s on 16 vCPUs (AMD EPYC)."]}